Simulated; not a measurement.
{"title": "Selective deposition: Ru(EtCp)₂ [bis(ethylcyclopentadienyl)ruthenium] on a layer of the inhibitor aniline on bare tetragonal W₂N(001), of the β-Mo₂N type", "layer": {"each_molecule_binds_by": "aniline → C₆H₆N* + ½ H₂", "molecules_in_the_full_cell": 4, "molecules_per_nm2": 2.7, "note": "The layer is taken as given here, whether or not it would form and last at a process's temperature."}, "notation": "A star marks what is bound to the surface, and an inhibitor's group is written as its formula in square brackets.", "series": [{"series": "Selective deposition: Ru(EtCp)₂ [bis(ethylcyclopentadienyl)ruthenium] on a layer of aniline on each surface", "what_changes": "the surface"}, {"series": "Selective deposition: each precursor on a layer of aniline on bare tetragonal W₂N(001), of the β-Mo₂N type", "what_changes": "the precursor"}, {"series": "Selective deposition: Ru(EtCp)₂ [bis(ethylcyclopentadienyl)ruthenium] on a layer of each inhibitor on bare tetragonal W₂N(001), of the β-Mo₂N type", "what_changes": "the inhibitor"}], "method": {"slab": "The slab was cut from the bulk crystal, with 4 atomic layers. The lowest 2 are held at the bulk's places. The best arrangements from annealing with the learned potential PET-MAD-S were at most 0.01 eV lower in DFT. Learned potentials proposed the layer's packing. For this record DFT relaxed all but the 48 held atoms of the slab's 148 (W₆₄C₂₄H₂₄N₃₆), in a periodic cell of 12.10 by 12.10 Å at 90° (1.46 nm²) that is 30 Å high. Those atoms and that height are the full layer's.", "dft": "Plane-wave PAW DFT, with a cutoff of 510 eV (around which the plane waves fade out), a 2×2 mesh of k-points shifted from Γ by 0.5 and 0.5 of a step, Gaussian smearing of 0.2 eV and a dipole correction. Each gas is one molecule in a box, at the same cutoff. Structures were converged on r²SCAN+rVV10's own forces, to 0.05 eV/Å, or at worst 0.1, unless a doubt says otherwise, by our optimiser, in which a learned potential only chooses the next point. Each energy is then a single point with a search for lower electronic states, magnetic ones included. The values in optB88-vdW and rev-vdW-DF2 are such single points on r²SCAN+rVV10's structures, and not those methods' own minima or saddles.", "search": "The structures were proposed by the potential PET-MAD (PET-MAD-S 1.6, learned from r²SCAN without spin), with D3(BJ) added. For binding, the whole precursor was dropped on the layer from up to 32 starts, and the lowest were briefly annealed with the layer. A reaction's own start counts as bound too, unless the potential's way in to it has a hump that would hinder it. A lower start behind such a hump is noted, or listed as a reaction if it binds by over 1.8 eV. Each search's energies count from the lowest, in DFT, of a few forms of the layer alone, among them any lower one that it had itself made. These reactions were searched, unless a note says otherwise: the sort that is fastest on the clean face and up to two others, at the roomiest places that the layer leaves, and the likeliest of a few sorts of attack on the inhibitor. For each, the precursor was lowered into the layer from up to 32 starts, held with its bonds half made, and annealed. The lowest structures were climbed to saddles, or scanned along those bonds. Where the top was low, the precursor was also drawn back out by stages, to look for a higher point on its way in. DFT then converged the best path's top and its products, but didn't follow the path between them. A saddle has a negative curvature in DFT along the reacting bonds, and may have soft unstable motions besides. Where none was reached, the top is a structure that springs held, without the springs' energy, which can lie above or below the true saddle. Where the way in has a top too, the values are for the one whose free energy at 500 K is estimated to be higher, and each rate takes whichever is higher by its own method and temperature. A second learned potential also annealed some of the best structures, and its structure is used where DFT found that clearly lower. A lower pose or path, or another reaction altogether, may exist.", "states": "All of these are r²SCAN+rVV10's, unless a key names another method. An atom's number is its place in the cell, and a bonded neighbour is any atom within about 1.3 times the sum of the covalent radii, which at a saddle can be a mere contact. Energies count from the surface before the step, with any arriving gas far away. Atoms' moments are Hirshfeld's. The dipole is the whole cell's, and is positive where its positive end is on top. The room above a site is the mean distance to the inhibitors' nearest heavy atom from points 1.5, 3 and 4.5 Å above it, each counted up to 6 Å. Positions are those of the precursor and the atoms that hold it, with the vacuum along +z.", "rates": "Rates are by transition-state theory, from each named method's energies on r²SCAN+rVV10's structures, with a value for each temperature. The spread is the range of the methods' logarithms. rev-vdW-DF2 and optB88-vdW are close kin, so their agreement shows little. Gases are ideal, with their translation, rigid rotation, symmetry number and spin. Estimated vibrations come from a rule of ours, which turns a gas's rigid motions into soft vibrations and is fitted to calculated ones, so their prefactors are only typical ones. On 919 calculated states, most of them outside that fit, it misses the free energy's thermal part by 12% on average (about 13-fold in a rate at 280 °C), and by far more with bulky ligands, so it's shifted to match a like calculated state where there is one. For a bulky precursor that is bonded or reacting on an insulator's layer, that shift instead comes from fits of ours to how tightly its structure is held, made on about 4,000 calculated states. With each face left out in turn, they miss those states' thermal part by 5% on average (about threefold in a rate at 250 °C). They're less sure in the most crowded states, and at a top that is no saddle. On a conductor's layer the same fits are used, and are less sure, since they were made on insulators. They're corrected there by half of their mean miss on the clean face, for that precursor or else for others. Every site is taken to cover 0.2 nm², to match the calculated one, to ignore its neighbours and to trap each molecule that strikes it while it's empty. Desorption follows from that by detailed balance. “At once” marks a constant over kT/h, about 10¹³ s⁻¹, where this theory fails and no spread is given. A reaction's rate is how fast an unreacted site is converted for good, if that were its only reaction. A product can fall back until its by-product leaves, or until a further step uses it up, which is assumed to take a second. Only the time that a site spends unreacted is counted, so a rate can exceed that step's. An H atom that splits off an arriving molecule on a metal is assumed not to return. The rate includes the wait for a molecule, so it can't exceed the collisions, and methods that all reach that limit may still differ on the barrier. Tunnelling, other conformers and a weakly bound molecule's free gliding are left out, so the spread isn't the whole error. These are single steps on an ideal face, and not rates of growth."}, "known_errors": ["This method's transition states missed our check against measurements: r²SCAN+rVV10 put 18 of 19, mostly of small molecules on silicon and metals, lower against the gas than experiments do, and was off by 0.38 eV on average (76% of their mean size, or 3.7 decades in a rate at 250 °C), and rev-vdW-DF2 by 0.30 eV (59%). A second check judged r²SCAN+rVV10's mean errors by pass marks that we fixed beforehand. Its measurements are mostly of small molecules, and its desorptions mostly of weakly bound ones, near 200 K. The 55 free-energy barriers to desorption from metals were 22% off, mostly too high, which passes, but is no better than guessing one value for all (rev-vdW-DF2 was 30% off, mostly too low, and misses). Without Au and Ag r²SCAN+rVV10's error is 32%, which would miss. The 31 on bare oxides and graphite were 18% off, which passes (rev-vdW-DF2 was 29% off, and misses). The 20 prefactors of desorption were 1.5 decades off, mostly too high, which only just passes, but is no better than guessing one value for all. The 16 free-energy barriers to a first reaction on metals were 26% off, mostly too low, which misses (rev-vdW-DF2 was 26% off, mostly too low, and misses). The 14 free-energy barriers to a layer's decomposition on metals were 51% off, mostly too high, which misses, and is no better than guessing one value for all (rev-vdW-DF2 was 50% off, and misses). The worst was four times too high, in a perfect layer that left its fragments no free site, and 3 more layers gave no value. The 10 chances that a precursor reacts at a collision were 4.2 decades off, too high in 8, which misses, and is no better than guessing one value for all (rev-vdW-DF2 was 4.0 decades off, too high in 8, and misses). About half of those references are our estimates from the dose that saturates a face, whereas the calculation is for its best site. The 12 chances that H₂ or CH₄ reacts at a collision with a metal were 1.6 decades off, too high in 12, which passes (rev-vdW-DF2 was 1.0 decades off, too high in 10, and passes). The 43 full layers' densities were 27% off, which misses. On metals the outcome was right for 42 of 43 molecules that react on heating, and 18 of 27 that leave whole, which misses. Another 5 of its slowest cases hadn't ended. No rate was checked for a precursor of Mo, Ru or Hf, on a native oxide, or for any precursor on a layer.", "The layer is one packing in a small periodic cell, on an ideal slab, and a missing molecule repeats in every cell. A real layer has a range of gaps, and boundaries and dirt, and can spread aside to make room. A co-reactant can also change it, as by hydrolysing a silane's remaining ligands. So these numbers don't say whether a real film grows. No barrier in a layer has been checked against a measurement.", "Forty cases on layers were searched again, from another seed and with twice the effort. In r²SCAN+rVV10, 76 bound states moved by 0.06 eV on average (5% of the binding), and three were lower by 0.2 to 0.9 eV. 126 reactions' tops moved by 0.15 eV (13% of their mean distance from the gas's level): 12 were lower by 0.2 to 1.3 eV, and 14 higher by 0.2 to 1.0. So the fastest rate at 250 °C moved over a hundredfold on 17 of 75 faces. Both searches share their potentials and their rules for sites, and can miss the same path.", "Outside the rates, energies are electronic ones, extrapolated to no smearing, with no zero-point, thermal or entropy terms and no spin–orbit coupling. They hold for this slab and coverage, and the slab's size wasn't varied for this case.", "These are calculated steps on ideal slabs, and no forecast of whether or where a film grows, even where the methods agree. A rule that we built on such steps called 22 of 50 published cases of selective deposition rightly (44%), where always saying “no selectivity” gets 25.", "The W₂N(001) slab isn't in its lowest form. The values here count from the slab as it was prepared, unless they say otherwise."], "doubts": ["This ordered crystal is a model of the cubic phase, whose N atoms are disordered."], "on_the_full_layer": {"the_layer_alone": {"room_above_the_roomiest_site_Å": 2.7, "moments_muB": {"cell": -0.04}, "work_function_eV": 3.47, "cell's_moment_by_method_muB": {"r²SCAN+rVV10": 0.0, "rev-vdW-DF2": 0.0, "optB88-vdW": 0.0}, "dipole_e_Å": 0.73}, "binding": {"value": {"quantity": "adsorption energy of the whole precursor, which is negative where it binds", "eV": {"r²SCAN+rVV10": -0.91, "optB88-vdW": -1.07, "rev-vdW-DF2": -0.79}, "agreement": "The slab's 3 methods with dispersion agree on the sign, and span 0.28 eV, or 31% of r²SCAN+rVV10's value."}, "held_by": "no bond or hydrogen bond, going by distances", "shortest_distances_Å": {"its H to an inhibitor's H": 2.09}, "height_of_its_Ru_above_the_undisturbed_layer's_highest_heavy_atom_Å": 2.6, "bader_charge_of_the_bound_molecule_e": -0.01, "notes": ["In optB88-vdW the atoms' moments differ much from r²SCAN+rVV10's in the bound precursor and the layer alone.", "In rev-vdW-DF2 the atoms' moments differ much from r²SCAN+rVV10's in the bound precursor and the layer alone."]}, "reactions": [{"sort": "scission of one of its C–H bonds on the face's metal atoms", "equation": "Ru(EtCp)₂ → C₁₄H₁₇Ru* + H*, by C–H scission, on the face's metal atoms", "outcome": "DFT converged a saddle, which in the learned potential leads from the whole precursor to the products. The top of the way in is no saddle, but a structure with the precursor's bonds to the surface held as at the start of the learned potential's path, which was the highest point on its way in.", "doubts": ["Some of these results are doubtful; see the notes after them."], "values": [{"quantity": "energy of the saddle, from the layer and the gas apart", "eV": {"r²SCAN+rVV10": 3.27, "optB88-vdW": 3.12, "rev-vdW-DF2": 3.42}, "agreement": "The slab's 3 methods with dispersion agree on the sign, and span 0.30 eV, or 9% of r²SCAN+rVV10's value."}, {"quantity": "barrier, from the bound precursor to the saddle", "eV": {"r²SCAN+rVV10": 4.18, "optB88-vdW": 4.19, "rev-vdW-DF2": 4.21}, "agreement": "The slab's 3 methods with dispersion span 0.03 eV, or 1% of r²SCAN+rVV10's value."}, {"quantity": "that top less the same reaction's on the clean face, each from its own reactants apart, in its own cell and at its own best site, which needn't be the same one", "eV": {"r²SCAN+rVV10": 7.49, "optB88-vdW": 6.53, "rev-vdW-DF2": 6.84}, "agreement": "The slab's 3 methods with dispersion agree on the sign, and span 0.96 eV, or 13% of r²SCAN+rVV10's value."}, {"quantity": "reaction energy with all the products on the surface, from the layer and the gas apart", "eV": {"r²SCAN+rVV10": 2.69, "optB88-vdW": 2.32, "rev-vdW-DF2": 2.83}, "agreement": "The slab's 3 methods with dispersion agree on the sign, and span 0.51 eV, or 19% of r²SCAN+rVV10's value."}], "notes": ["In optB88-vdW the atoms' moments differ much from r²SCAN+rVV10's in the reaction's top, the top of the way in, the products on the surface and the layer alone.", "In rev-vdW-DF2 the atoms' moments differ much from r²SCAN+rVV10's in the reaction's top, the top of the way in, the products on the surface and the layer alone."], "states": [{"state": "the top of the way in", "energy_eV": 3.09, "height_of_its_Ru_above_the_undisturbed_layer's_highest_heavy_atom_Å": 1.4, "other_changes_among_the_surface's_own_bonds": "W93–C142 formed, and W93–C138 parted"}, {"state": "the reaction's top", "energy_eV": 3.27, "lengths_Å": {"C156–H165": 1.62, "H165–W96": 1.75, "C156–W96": 2.17}, "height_of_its_Ru_above_the_undisturbed_layer's_highest_heavy_atom_Å": 0.5, "other_changes_among_the_surface's_own_bonds": "W93–C142 formed, and W93–C137 and W93–C138 parted", "bonded_neighbours_Å": {"W96": "H165 1.75, N83 2.07, N136 2.23, N84 2.36, N59 2.43, C156 2.17", "C156": "C155 1.45, C150 1.47, W96 2.17", "H165": "W96 1.75"}, "bader_charges_e": {"W96": 1.47, "C156": -0.28, "H165": -0.17}, "moments_muB": {"cell": -0.74, "W96": -0.05, "C156": -0.08, "H165": -0.01}, "work_function_eV": 3.08, "dipole_e_Å": 1.05}, {"state": "the products on the surface", "energy_eV": 2.69, "lengths_Å": {"C156–H165": 2.63, "H165–W96": 1.78, "C156–W96": 2.04}, "height_of_its_Ru_above_the_undisturbed_layer's_highest_heavy_atom_Å": 0.6, "other_changes_among_the_surface's_own_bonds": "W93–C142 formed, and N59–W96, W93–C137 and W93–C138 parted", "bonded_neighbours_Å": {"W96": "H165 1.78, C156 2.04, N83 2.09, N136 2.26, N84 2.52, W72 3.06", "C156": "C155 1.46, C150 1.46, W96 2.04", "H165": "W96 1.78, W78 2.10"}, "bader_charges_e": {"W96": 1.51, "C156": -0.4, "H165": -0.39}, "moments_muB": {"cell": 0.01, "W96": 0.01, "C156": 0.0, "H165": 0.0}, "work_function_eV": 3.01, "dipole_e_Å": 1.11}], "notes_on_the_results": {"doubts": ["The search moved inhibitors by up to 2.0 Å across the face, and the energies include that. No barrier to those moves was calculated, so the layer may block more than this shows.", "The program warned of the electronic state or energy of the reaction's top (unconfirmed state).", "The springs bear a force of up to 1.4 eV/Å in the top of the way in, so it may lie some tenths of an eV from a true saddle.", "Bonds that the equation doesn't show have changed in the products on the surface (W79–C142 parted), and its energy includes that."]}}, {"sort": "an attack at the inhibitor's own N–H", "equation": "[C₆H₅N]H* + Ru(EtCp)₂ → [C₆H₅N]Ru(EtCp)* + EtCpH", "outcome": "DFT converged a saddle, which in the learned potential leads from the whole precursor to the products. On the way in between the inhibitors, the potential found no hump that lay above both its own top of the reaction and a level 1.1 eV under the gas.", "values": [{"quantity": "energy of the saddle, from the layer and the gas apart", "eV": {"r²SCAN+rVV10": 1.97, "optB88-vdW": 1.47, "rev-vdW-DF2": 1.85}, "agreement": "The slab's 3 methods with dispersion agree on the sign, and span 0.50 eV, or 25% of r²SCAN+rVV10's value."}, {"quantity": "barrier, from the bound precursor to the saddle", "eV": {"r²SCAN+rVV10": 2.88, "optB88-vdW": 2.54, "rev-vdW-DF2": 2.64}, "agreement": "The slab's 3 methods with dispersion span 0.34 eV, or 12% of r²SCAN+rVV10's value."}, {"quantity": "reaction energy with all the products on the surface, from the layer and the gas apart", "eV": {"r²SCAN+rVV10": 1.53, "optB88-vdW": 0.99, "rev-vdW-DF2": 1.4}, "agreement": "The slab's 3 methods with dispersion agree on the sign, and span 0.54 eV, or 35% of r²SCAN+rVV10's value."}, {"quantity": "reaction energy with its last product in the gas, from the layer and the gas apart", "eV": {"r²SCAN+rVV10": 2.13, "optB88-vdW": 1.73, "rev-vdW-DF2": 1.96}, "agreement": "The slab's 3 methods with dispersion agree on the sign, and span 0.40 eV, or 19% of r²SCAN+rVV10's value."}], "notes": ["In optB88-vdW the atoms' moments differ much from r²SCAN+rVV10's in the reaction's top, the products on the surface, the surface without what leaves and the layer alone.", "In rev-vdW-DF2 the atoms' moments differ much from r²SCAN+rVV10's in the reaction's top, the products on the surface, the surface without what leaves and the layer alone."], "states": [{"state": "the reaction's top", "energy_eV": 1.97, "lengths_Å": {"H104–C150": 1.22, "Ru149–N97": 2.01, "N97–H104": 1.51, "Ru149–C150": 3.07, "Ru149–C151": 2.31, "Ru149–C154": 2.17, "Ru149–C155": 2.85, "Ru149–C156": 3.37}, "height_of_its_Ru_above_the_undisturbed_layer's_highest_heavy_atom_Å": 2.0, "other_changes_among_the_surface's_own_bonds": "W95–N97 and W95–C98 parted", "bonded_neighbours_Å": {"N97": "C98 1.28, Ru149 2.01", "H104": "C150 1.22", "Ru149": "N97 2.01, C167 2.14, C166 2.15, C154 2.17, C172 2.18, C170 2.19, C171 2.21, C151 2.31", "C150": "H157 1.09, H104 1.22, C156 1.45, C151 1.50"}, "bader_charges_e": {"N97": -1.28, "H104": 0.23, "Ru149": 0.82, "C150": -0.11}, "moments_muB": {"cell": -0.03, "N97": 0.0, "H104": 0.0, "Ru149": 0.0, "C150": 0.0}, "work_function_eV": 3.56, "dipole_e_Å": 0.66}, {"state": "the products on the surface", "energy_eV": 1.53, "lengths_Å": {"H104–C150": 1.09, "Ru149–N97": 1.86, "N97–H104": 2.52, "Ru149–C150": 3.2, "Ru149–C151": 2.2, "Ru149–C154": 2.15, "Ru149–C155": 3.06, "Ru149–C156": 3.55}, "height_of_its_Ru_above_the_undisturbed_layer's_highest_heavy_atom_Å": 2.1, "other_changes_among_the_surface's_own_bonds": "W95–N97 and W95–C98 parted", "bonded_neighbours_Å": {"N97": "C98 1.27, Ru149 1.86", "H104": "C150 1.09", "Ru149": "N97 1.86, C154 2.15, C167 2.19, C166 2.20, C151 2.20, C170 2.23, C172 2.26, C171 2.31", "C150": "H104 1.09, H157 1.10, C156 1.50, C151 1.53"}, "bader_charges_e": {"N97": -1.25, "H104": 0.03, "Ru149": 0.88, "C150": 0.03}, "moments_muB": {"cell": -0.03, "N97": 0.0, "H104": 0.0, "Ru149": 0.0, "C150": 0.0}, "work_function_eV": 3.62, "dipole_e_Å": 0.61}, {"state": "the surface without what leaves", "energy_eV": 2.13, "lengths_Å": {"Ru149–N97": 1.85}, "height_of_its_Ru_above_the_undisturbed_layer's_highest_heavy_atom_Å": 0.6, "other_changes_among_the_surface's_own_bonds": "W95–N97 parted", "bonded_neighbours_Å": {"N97": "C98 1.28, Ru149 1.85", "Ru149": "N97 1.85, H148 2.01, C167 2.17, C170 2.17, C141 2.17, C166 2.18, C171 2.22, C172 2.24, C142 2.37"}, "bader_charges_e": {"N97": -1.23, "Ru149": 0.89}, "moments_muB": {"cell": 0.02, "N97": 0.0, "Ru149": 0.0}, "work_function_eV": 3.11, "dipole_e_Å": 1.02}], "positions_Å": {"the reaction's top": "N97 9.08 5.07 15.92; C98 9.14 4.39 14.84; H104 7.66 5.09 16.41; Ru149 9.94 5.67 17.64; C150 6.92 5.14 17.39; C151 7.95 4.81 18.43; C152 8.05 3.45 19.05; C153 6.80 3.08 19.86; C154 8.33 6.04 19.05; C155 7.59 7.11 18.39; C156 6.70 6.57 17.51; H157 6.09 4.46 17.22; H158 8.22 2.70 18.27; H159 8.92 3.42 19.71; H160 6.62 3.82 20.65; H161 6.91 2.10 20.33; H162 5.92 3.05 19.23; H163 8.75 6.15 20.04; H164 7.71 8.16 18.62; H165 6.02 7.14 16.89; C166 11.26 5.63 19.34; C167 11.67 4.65 18.37; C168 11.82 3.18 18.64; C169 11.54 2.30 17.43; C170 12.07 5.38 17.20; C171 11.85 6.76 17.42; C172 11.34 6.92 18.75; H173 10.91 5.40 20.33; H174 12.83 3.00 19.01; H175 11.14 2.92 19.46; H176 11.60 1.24 17.71; H177 12.28 2.47 16.65; H178 10.55 2.51 17.03; H179 12.43 4.93 16.29; H180 12.04 7.56 16.71; H181 11.08 7.86 19.22"}}], "not_searched": ["The clean face's reaction Ru(EtCp)₂ → C₁₄H₁₇Ru* + H*, by C–H scission, with the H going to the face's N wasn't searched here."], "rates": {"celsius": [150, 250, 350], "gas_pressure_Pa": 10, "log10_collisions_with_a_site_per_second": [4.2, 4.1, 4.1], "the_whole_molecule": {"vibrations": "estimated", "entropy_of_adsorption_J_per_mol_K_at_250_C_and_1_bar": -198, "desorption": {"log10_prefactor_per_second_at_250_C": 18.2, "arrhenius_activation_energy_eV_at_250_C": {"r²SCAN+rVV10": 0.8, "rev-vdW-DF2": 0.67, "optB88-vdW": 0.96}, "log10_rate_constant_per_second": {"r²SCAN+rVV10": [8.7, 10.6, 11.8], "rev-vdW-DF2": [10.2, 11.8, 12.8], "optB88-vdW": [6.8, 9.0, 10.5], "spread": [3.4, 2.8, 2.3]}}, "log10_share_of_sites_taken_if_it_did_not_react": {"r²SCAN+rVV10": [-4.6, -6.4, -7.7], "rev-vdW-DF2": [-6.0, -7.6, -8.7], "optB88-vdW": [-2.6, -4.9, -6.4], "spread": [3.4, 2.7, 2.3]}}, "reactions": [{"equation": "Ru(EtCp)₂ → C₁₄H₁₇Ru* + H*, by C–H scission, on the face's metal atoms", "note": "By r²SCAN+rVV10 at 150 °C its H could return within a second, so its rate holds only if that H is carried off.", "vibrations": "estimated", "over_its_transition_state_from_the_bound_molecule": {"log10_prefactor_per_second_at_250_C": 11.5, "log10_rate_constant_per_second": {"r²SCAN+rVV10": [-35.2, -26.3, -20.2], "rev-vdW-DF2": [-35.5, -26.6, -20.4], "optB88-vdW": [-35.3, -26.4, -20.3], "spread": [0.3, 0.3, 0.2]}}, "log10_rate_per_site_per_second_if_it_were_the_only_reaction": {"r²SCAN+rVV10": [-39.8, -32.7, -27.9], "rev-vdW-DF2": [-41.6, -34.2, -29.1], "optB88-vdW": [-37.9, -31.2, -26.6], "spread": [3.7, 3.0, 2.5]}}, {"equation": "[C₆H₅N]H* + Ru(EtCp)₂ → [C₆H₅N]Ru(EtCp)* + EtCpH, where the inhibitor's group is in square brackets", "vibrations": "estimated", "over_its_transition_state_from_the_bound_molecule": {"log10_prefactor_per_second_at_250_C": 13.1, "arrhenius_activation_energy_eV_at_250_C": {"r²SCAN+rVV10": 2.66, "rev-vdW-DF2": 2.41, "optB88-vdW": 2.32}, "log10_rate_constant_per_second": {"r²SCAN+rVV10": [-18.6, -12.5, -8.4], "rev-vdW-DF2": [-15.6, -10.2, -6.4], "optB88-vdW": [-14.5, -9.2, -5.6], "spread": [4.1, 3.3, 2.8]}}, "log10_reverse_rate_constant_per_second": {"r²SCAN+rVV10": [8.3, 9.1, 9.7], "rev-vdW-DF2": [8.2, 9.0, 9.6], "optB88-vdW": [7.8, 8.7, 9.4], "spread": [0.5, 0.4, 0.3]}, "desorption_of_its_by_product": {"log10_prefactor_per_second_at_250_C": 17.5, "arrhenius_activation_energy_eV_at_250_C": {"r²SCAN+rVV10": 0.47, "optB88-vdW": 0.62}, "log10_rate_constant_per_second": {"r²SCAN+rVV10": [11.8, 12.9, "at once"], "rev-vdW-DF2": [12.2, "at once", "at once"], "optB88-vdW": [10.0, 11.5, 12.4], "spread": [2.2, null, null]}}, "log10_chance_that_a_colliding_molecule_reacts_before_it_leaves": {"r²SCAN+rVV10": [-27.3, -23.1, -20.2], "rev-vdW-DF2": [-25.9, -21.9, -19.2], "optB88-vdW": [-21.3, -18.2, -16.1], "spread": [6.0, 4.9, 4.1]}, "log10_rate_per_site_per_second_if_it_were_the_only_reaction": {"r²SCAN+rVV10": [-23.1, -19.0, -16.1], "rev-vdW-DF2": [-21.7, -17.8, -15.1], "optB88-vdW": [-17.1, -14.1, -12.0], "spread": [6.0, 4.9, 4.1]}}]}}, "on_the_layer_with_one_molecule_missing": {"doubts": ["Some of these results are doubtful; see the notes after them."], "the_layer_alone": {"room_above_the_roomiest_site_Å": 4.2, "moments_muB": {"cell": -0.05}, "work_function_eV": 3.78, "cell's_moment_by_method_muB": {"r²SCAN+rVV10": 0.0, "rev-vdW-DF2": 0.0, "optB88-vdW": 0.0}, "dipole_e_Å": 0.49}, "binding": {"doubts": ["Some of these results are doubtful; see the notes after them."], "value": {"quantity": "adsorption energy of the whole precursor, which is negative where it binds", "eV": {"r²SCAN+rVV10": -1.19, "optB88-vdW": -1.02, "rev-vdW-DF2": -0.85}, "agreement": "The slab's 3 methods with dispersion agree on the sign, and span 0.34 eV, or 29% of r²SCAN+rVV10's value."}, "held_by": "bonding of its Ru to the face's W, bonding of its H to the face's W and bonding of its C to the face's W", "shortest_distances_Å": {"its C to the face's W": 2.47, "its H to the face's W": 2.01, "its Ru to the face's W": 2.76}, "height_of_its_Ru_above_the_undisturbed_layer's_highest_heavy_atom_Å": -1.1, "bader_charge_of_the_bound_molecule_e": -0.52, "notes": ["In optB88-vdW the atoms' moments differ much from r²SCAN+rVV10's in the bound precursor and the layer alone.", "In rev-vdW-DF2 the atoms' moments differ much from r²SCAN+rVV10's in the bound precursor and the layer alone."], "notes_on_the_results": {"doubts": ["The program warned of the electronic state or energy of the bound precursor (unconfirmed state)."]}}, "reactions": [{"sort": "scission of one of its C–H bonds on the face's metal atoms", "equation": "Ru(EtCp)₂ → C₁₄H₁₇Ru* + H*, by C–H scission, on the face's metal atoms", "outcome": "DFT converged a saddle, which in the learned potential leads from the whole precursor to the products. On the way in between the inhibitors, the potential found no hump that lay above both its own top of the reaction and a level 1.1 eV under the gas.", "doubts": ["Some of these results are doubtful; see the notes after them."], "values": [{"quantity": "energy of the saddle, from the layer and the gas apart", "eV": {"r²SCAN+rVV10": -0.67, "optB88-vdW": -0.51, "rev-vdW-DF2": -0.37}, "agreement": "The slab's 3 methods with dispersion agree on the sign, and span 0.30 eV, or 45% of r²SCAN+rVV10's value."}, {"quantity": "barrier, from the bound precursor to the saddle", "eV": {"r²SCAN+rVV10": 0.52, "optB88-vdW": 0.51, "rev-vdW-DF2": 0.49}, "agreement": "The slab's 3 methods with dispersion span 0.03 eV, or 6% of r²SCAN+rVV10's value."}, {"quantity": "that top less the same reaction's on the clean face, each from its own reactants apart, in its own cell and at its own best site, which needn't be the same one", "eV": {"r²SCAN+rVV10": 3.55, "optB88-vdW": 2.9, "rev-vdW-DF2": 3.05}, "agreement": "The slab's 3 methods with dispersion agree on the sign, and span 0.65 eV, or 18% of r²SCAN+rVV10's value."}, {"quantity": "reaction energy with all the products on the surface, from the layer and the gas apart", "eV": {"r²SCAN+rVV10": -1.23, "optB88-vdW": -1.04, "rev-vdW-DF2": -0.9}, "agreement": "The slab's 3 methods with dispersion agree on the sign, and span 0.33 eV, or 27% of r²SCAN+rVV10's value."}], "notes": ["In optB88-vdW the atoms' moments differ much from r²SCAN+rVV10's in the reaction's top, the products on the surface and the layer alone.", "In rev-vdW-DF2 the atoms' moments differ much from r²SCAN+rVV10's in the reaction's top, the products on the surface and the layer alone."], "states": [{"state": "the reaction's top", "energy_eV": -0.67, "lengths_Å": {"C143–H152": 1.51, "H152–W96": 1.78, "C143–W96": 2.13}, "height_of_its_Ru_above_the_undisturbed_layer's_highest_heavy_atom_Å": -0.9, "bonded_neighbours_Å": {"W96": "H152 1.78, N83 2.09, N59 2.13, N84 2.24, C143 2.13", "C143": "C137 1.44, C142 1.46, W96 2.13, Ru136 2.17", "H152": "W96 1.78"}, "bader_charges_e": {"W96": 1.25, "C143": -0.4, "H152": -0.08}, "moments_muB": {"cell": 0.21, "W96": 0.0, "C143": 0.0, "H152": 0.0}, "work_function_eV": 3.35, "dipole_e_Å": 0.84}, {"state": "the products on the surface", "energy_eV": -1.23, "lengths_Å": {"C143–H152": 3.04, "H152–W96": 2.0, "C143–W96": 2.08}, "height_of_its_Ru_above_the_undisturbed_layer's_highest_heavy_atom_Å": -0.9, "bonded_neighbours_Å": {"W96": "H152 2.00, C143 2.08, N83 2.15, N59 2.17, N84 2.19", "C143": "C137 1.44, C142 1.46, W96 2.08, Ru136 2.17", "H152": "W67 1.97, W96 2.00, W75 2.02"}, "bader_charges_e": {"W96": 1.36, "C143": -0.44, "H152": -0.43}, "moments_muB": {"cell": -0.06, "W96": 0.0, "C143": 0.0, "H152": 0.0}, "work_function_eV": 3.38, "dipole_e_Å": 0.81}], "positions_Å": {"the reaction's top": "N59 1.49 7.57 10.01; N83 0.07 6.08 12.23; N84 3.05 9.19 12.24; W93 -1.37 10.64 12.18; W96 1.56 7.53 12.13; Ru136 -0.58 8.96 14.20; C137 0.33 7.04 14.95; C138 -0.09 7.72 16.12; C139 -1.02 7.15 17.14; C140 -0.43 5.89 17.77; C141 0.59 8.96 16.15; C142 1.39 9.08 14.98; C143 1.28 7.84 14.22; H144 -0.07 6.09 14.64; H145 -1.97 6.89 16.66; H146 -1.24 7.90 17.90; H147 0.54 6.10 18.24; H148 -1.10 5.49 18.53; H149 -0.27 5.11 17.02; H150 0.46 9.71 16.92; H151 2.05 9.90 14.76; H152 2.51 7.22 13.61; C153 -1.69 10.71 14.67; C154 -1.28 11.36 15.95; C155 -0.14 12.29 16.17; C156 -0.44 13.46 17.10; C157 -2.03 10.78 16.96; C158 -2.83 9.75 16.45; C159 -2.63 9.67 15.07; H160 -2.09 11.46 13.91; H161 0.26 12.63 15.21; H162 0.71 11.73 16.60; H163 -1.27 14.07 16.73; H164 -0.72 13.11 18.10; H165 0.43 14.11 17.21; H166 -1.92 11.03 18.01; H167 -3.50 9.12 17.02; H168 -3.27 9.09 14.42"}, "notes_on_the_results": {"doubts": ["The program warned of the electronic state or energy of the reaction's top (unconfirmed state).", "The program warned of the electronic state or energy of the products on the surface (unconfirmed state)."]}}], "not_searched": ["No further reaction was searched, since in the learned potential the precursor reacts freely with the face itself."], "rates": {"celsius": [150, 250, 350], "gas_pressure_Pa": 10, "log10_collisions_with_a_site_per_second": [4.2, 4.1, 4.1], "the_whole_molecule": {"vibrations": "estimated", "entropy_of_adsorption_J_per_mol_K_at_250_C_and_1_bar": -211, "desorption": {"log10_prefactor_per_second_at_250_C": 18.9, "arrhenius_activation_energy_eV_at_250_C": {"r²SCAN+rVV10": 1.22, "rev-vdW-DF2": 0.88, "optB88-vdW": 1.05}, "log10_rate_constant_per_second": {"r²SCAN+rVV10": [4.3, 7.2, 9.0], "rev-vdW-DF2": [8.4, 10.5, 11.8], "optB88-vdW": [6.4, 8.8, 10.4], "spread": [4.1, 3.3, 2.8]}}, "log10_share_of_sites_taken_if_it_did_not_react": {"r²SCAN+rVV10": [-0.4, -3.0, -4.9], "rev-vdW-DF2": [-4.3, -6.3, -7.7], "optB88-vdW": [-2.2, -4.7, -6.3], "spread": [3.9, 3.3, 2.8]}}, "reactions": [{"equation": "Ru(EtCp)₂ → C₁₄H₁₇Ru* + H*, by C–H scission, on the face's metal atoms", "note": "By r²SCAN+rVV10 at 150 °C its H could return within a second, so its rate holds only if that H is carried off.", "vibrations": "estimated", "over_its_transition_state_from_the_bound_molecule": {"log10_prefactor_per_second_at_250_C": 12.7, "arrhenius_activation_energy_eV_at_250_C": {"r²SCAN+rVV10": 0.41, "rev-vdW-DF2": 0.37, "optB88-vdW": 0.4}, "log10_rate_constant_per_second": {"r²SCAN+rVV10": [7.9, 8.8, 9.4], "rev-vdW-DF2": [8.3, 9.1, 9.7], "optB88-vdW": [8.0, 8.9, 9.5], "spread": [0.4, 0.3, 0.3]}}, "log10_reverse_rate_constant_per_second": {"r²SCAN+rVV10": [6.4, 7.6, 8.4], "rev-vdW-DF2": [6.7, 7.8, 8.6], "optB88-vdW": [6.8, 7.9, 8.7], "spread": [0.4, 0.3, 0.3]}, "log10_chance_that_a_colliding_molecule_reacts_before_it_leaves": {"r²SCAN+rVV10": [0.0, 0.0, -0.1], "rev-vdW-DF2": [-0.4, -1.3, -2.1], "optB88-vdW": [0.0, -0.3, -1.0], "spread": [0.4, 1.3, 2.0]}, "log10_rate_per_site_per_second": {"r²SCAN+rVV10": [4.2, 4.1, 3.9], "rev-vdW-DF2": [3.8, 2.8, 2.0], "optB88-vdW": [4.2, 3.9, 3.1], "spread": [0.4, 1.3, 1.9]}}]}, "notes_on_the_results": {"doubts": ["The program warned of the electronic state or energy of the layer alone (unconfirmed state)."]}}, "run_times": ["annealing of the layer with the learned potential PET-MAD and D3(BJ), 2 runs (135 to 148 atoms): 210 to 245 s each on 16 vCPUs (Intel Xeon).", "search for the precursor's poses on the layer with the learned potential PET-MAD and D3(BJ), 2 runs (168 to 181 atoms): 962 to 1,029 s each on 16 vCPUs (AMD EPYC).", "search for the precursor's reaction in the layer with the learned potential PET-MAD and D3(BJ), 3 runs (168 to 181 atoms): 2,179 to 3,262 s each on 16 vCPUs (AMD EPYC, Intel Xeon).", "r²SCAN+rVV10 relaxation of a molecule in the DFT code, with the learned potential PET-MAD choosing the steps (33 atoms): 253 s on 16 vCPUs (AMD EPYC).", "r²SCAN+rVV10 single point of a molecule in the DFT code, with a search for lower electronic states (33 atoms): 33 s on 16 vCPUs (AMD EPYC).", "r²SCAN+rVV10 relaxation, with the learned potential PET-MAD choosing the steps, 8 runs (164 to 181 atoms): 776 to 3,333 s each on 32 vCPUs (AMD EPYC, Intel Xeon).", "anneals by molecular dynamics, and relaxations with a learned potential, and not DFT, 6 runs (168 to 181 atoms): 128 to 221 s each on one shared H100.", "r²SCAN+rVV10 relaxation, with the learned potential PET-MAD choosing the steps, 3 runs (135 to 148 atoms): 1,442 to 2,837 s each on 16 vCPUs (AMD EPYC, Intel Xeon).", "r²SCAN+rVV10 single point, with a search for lower electronic states, 12 runs (135 to 181 atoms): 1,035 to 2,235 s each on 32 vCPUs (AMD EPYC, Intel Xeon).", "r²SCAN+rVV10 search for a saddle in the DFT code, with the learned potential PET-MAD choosing the steps, 4 runs (168 to 181 atoms): 1,057 to 1,947 s each on 32 vCPUs (AMD EPYC, Intel Xeon).", "r²SCAN+rVV10 held relaxation, with the learned potential PET-MAD choosing the steps (181 atoms): 1,522 s on 32 vCPUs (AMD EPYC).", "r²SCAN+rVV10 relaxation of a molecule in the DFT code, with the learned potential PET-MAD choosing the steps (17 atoms): 179 s on 8 vCPUs (Intel Xeon).", "r²SCAN+rVV10 single point of a molecule in the DFT code, with a search for lower electronic states (17 atoms): 286 s on 8 vCPUs (Intel Xeon).", "rev-vdW-DF2 single point, with a search for lower electronic states, 12 runs (135 to 181 atoms): 272 to 746 s each on 32 vCPUs (AMD EPYC, Intel Xeon).", "optB88-vdW single point, with a search for lower electronic states, 12 runs (135 to 181 atoms): 252 to 761 s each on 32 vCPUs (AMD EPYC, Intel Xeon).", "rev-vdW-DF2 single point of a molecule in the DFT code, with a search for lower electronic states (33 atoms): 31 s on 16 vCPUs (Intel Xeon).", "optB88-vdW single point of a molecule in the DFT code, with a search for lower electronic states (33 atoms): 23 s on 16 vCPUs (AMD EPYC).", "rev-vdW-DF2 single point of a molecule in the DFT code, with a search for lower electronic states (17 atoms): 34 s on 8 vCPUs (Intel Xeon).", "optB88-vdW single point of a molecule in the DFT code, with a search for lower electronic states (17 atoms): 35 s on 8 vCPUs (Intel Xeon)."]}